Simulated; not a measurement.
{"step": "SiHCl3* → SiHCl2* + Cl*", "face": "Rh(111)", "about": "Part of a network of reactions for the thermal atomic layer deposition of Rh on itself. The slab was cut from the crystal at rev-vdW-DF2's lattice (a = 3.811 Å), and is 6.6 Å thick, with its lowest 50% of atoms held. In rev-vdW-DF2's tests of this slab with Cl, CO and an adatom, a finer k-mesh than the energies' moved an energy of adsorption by up to 0.01 eV (0.6%), a wider cell (where the site was the same) by 0.04 eV (2.1%), and more held layers by 0.06 eV (3.0%), where the percentages are of those energies' mean size. The clean slab has no moment in rev-vdW-DF2, but r²SCAN+rVV10 has a magnetic state that is 3 meV an atom lower, which isn't used.", "method": "Plane-wave PAW DFT in our DFT code. rev-vdW-DF2 made the structures and vibrations, from starts that learned potentials proposed, and r²SCAN+rVV10, optB88-vdW and RPBE are single points on those structures. optB88-vdW is close kin to rev-vdW-DF2, so their agreement shows little, and RPBE has no dispersion, so it binds large fragments too weakly. A star marks what is adsorbed. Each fragment is alone in its cell on a clean face, where a film that grows is crowded and rough. Energies are electronic, with no zero-point energy unless they say so. The slab is Rh64, with its lowest 32 atoms held, in a cell of 1.01 nm² by 25 Å, with a dipole correction. Its k-mesh is 2×2 shifted for structures and 3×3 shifted for energies, which are extrapolated from a Gaussian smearing of 0.2 eV. Each energy had a search for lower electronic states. rev-vdW-DF2's also tested for a magnet, and the other methods have spin only where it found one. Wavenumbers are with the slab held still, so by the reduced mass the stretch of a bond to one of its atoms is too low, by up to about half where that atom is much the lighter. Reactants and products are each at their lowest found, and apart, from runs that aren't among those timed here. For a metal complex that any cycle doses, a whole silane, H2, O2, O3 and N2O, that is only among the forms in which it lands from the gas. Free molecules and solids were relaxed in rev-vdW-DF2 too, in cells and meshes of their own, and each method has one cutoff for them and the slab. Atoms count as bonded within 1.22 times the sum of their covalent radii plus 0.1 Å, and hollows of different stacking aren't told apart.", "search": "The learned potential PET-MAD began 18 scans and 40 guesses with the bonds half made, and refined the lowest, which it also tried at 24 other places. Another learned potential climbed from 32 copies of the lowest tops. DFT tried 3 of the lowest paths, and a lower one may exist. Moves between sites and conformers are taken to be faster than the step. One calculator jumped between all these structures, which is the likely cause of any warning on its trajectory's energy.", "known_errors": ["Against 15 barriers of small molecules on Ru, Rh, Ir and NiAl, derived from measurements (three are those of functionals that match molecular beams, one of them RPBE), the mean absolute error was 0.41 eV (46% of the mean size) in rev-vdW-DF2, 0.50 (55%) in r²SCAN+rVV10, 0.35 (39%) in optB88-vdW and 0.16 (18%) in RPBE. On average rev-vdW-DF2 put the 7 from the gas 0.56 eV (77%) too low, the 5 splittings on the surface 0.29 eV (31%) too low and the 3 recombinations 0.28 eV (22%) too high. In rev-vdW-DF2, 29 differences between them of over 0.2 eV (0.87 on average) were 58% off, and 86% had the right sign. So rev-vdW-DF2 missed our pass mark (0.2 eV and 25%, with differences under 50% off and 85% right in sign). RPBE met it. Trends between faces are barely tested. No measured case had a halogen, a precursor or a large ligand, or was on Mo or a silicide.", "A random 162 steps were searched again on PET-MAD alone, about three times as hard and from another seed. In rev-vdW-DF2 its top was over 0.1 eV lower (about 14% of a typical barrier) in 24, and that much higher in 11. Only 10 of the lower ones were converged saddles that lead to the products, and those were at most 0.5 eV lower.", "As a test of the program alone, VASP made r²SCAN+rVV10 single points on the same structures for 1099 steps of smaller fragments without spin. Its barriers differed from our DFT code's by a mean 0.004 eV (0.6% of their mean size), and by at most 0.03."], "outcome": "The top is a saddle that was converged on DFT's forces, with a negative curvature along its mode. DFT relaxations from its two sides gave the structures before and after it. Those could stop at 0.05 eV/Å, so either may be a shelf and no true minimum.", "top_above_the_reactants_eV": {"r²SCAN+rVV10": 0.24, "optB88-vdW": 0.38, "RPBE": 0.63}, "top_above_the_free_molecule_eV": {"r²SCAN+rVV10": -0.53, "optB88-vdW": -0.26, "RPBE": 1.17, "signs": "differ, but only by RPBE's"}, "reaction_energy_eV": {"rev-vdW-DF2": -1.72, "r²SCAN+rVV10": -1.96, "optB88-vdW": -1.54, "RPBE": -1.22, "range": "0.74 eV, 46% of their mean size (0.42 eV without RPBE)", "signs": "agree"}, "rates": {"about": "By transition-state theory, at kT/h over the highest in free energy of the top and the two sides, with no tunnelling, diffusion or count of equivalent paths. Where two fragments meet, a constant is per site, and is to be multiplied by both coverages. The adsorbate's atoms vibrate harmonically on a rigid slab, with imaginary modes and those under 50 cm⁻¹ raised to that, which understates the entropy of what is loosely bound.", "°C": [200, 300, 400], "forward": {"rev-vdW-DF2_zero_point_change_to_the_top_eV": -0.01, "rev-vdW-DF2_prefactor_over_the_top_at_300_°C_per_s": "1.1e+12", "log10_rate_constant_per_s": {"rev-vdW-DF2": [9.1, 9.6, 10.0], "r²SCAN+rVV10": [9.6, 10.1, 10.4], "optB88-vdW": [8.1, 8.8, 9.3], "RPBE": [5.4, 6.6, 7.4], "range": [4.2, 3.5, 3.0], "range_without_RPBE": [1.5, 1.3, 1.1]}}, "backward": {"rev-vdW-DF2_zero_point_change_to_the_top_eV": 0.01, "rev-vdW-DF2_prefactor_over_the_top_at_300_°C_per_s": "1.2e+13", "log10_rate_constant_per_s": {"rev-vdW-DF2": [-8.5, -4.7, -2.1], "r²SCAN+rVV10": [-10.4, -6.3, -3.5], "optB88-vdW": [-7.5, -3.9, -1.4], "RPBE": [-6.8, -3.4, -0.9], "range": [3.6, 2.9, 2.6], "range_without_RPBE": [2.9, 2.4, 2.1]}}, "from_the_gas": {"about": "Of an ideal gas that is trapped at every collision, and then either leaves or takes this step, on 15 sites a nm².", "collisions_per_site_and_s_at_10_Pa": [6900.0, 6300.0, 5800.0], "log10_chance_per_collision": {"rev-vdW-DF2": [-1.6, -1.8, -2.0], "r²SCAN+rVV10": [0.0, -0.1, -0.2], "optB88-vdW": [-1.5, -1.7, -1.9], "RPBE": [-16.7, -14.3, -12.6], "range": [16.7, 14.2, 12.4], "range_without_RPBE": [1.6, 1.7, 1.8]}}}, "in_rev-vdW-DF2": {"apart": {"SiHCl3*": "Cl to 1 Rh", "Cl*": "Cl to 3 Rh", "SiHCl2*": "Cl to 1 Rh (×2); Si to 3 Rh"}, "along_the_path": {"before": {"parting_Si2–Cl4_Å": 2.05, "bonded": "no bond to the slab"}, "top": {"eV_against_the_top_on_the_structures_mesh": 0.0, "parting_Si2–Cl4_Å": 2.09, "bonded": "Cl to 1 Rh (×3); Si to 1 Rh"}, "after": {"eV_against_the_top_on_the_structures_mesh": -2.03, "parting_Si2–Cl4_Å": 3.96, "bonded": "Cl to 1 Rh (×2); Si to 3 Rh; Cl to 3 Rh"}}, "at_the_top": {"bonds_to_the_slab_Å": {"Cl1–Rh(s)": [2.53], "Si2–Rh(s)": [2.99], "Cl4–Rh(s)": [2.59], "Cl5–Rh(s)": [2.53]}, "own_bonds_Å": {"Cl1–Si2": 2.09, "Si2–H3": 1.48, "Si2–Cl4": 2.09, "Si2–Cl5": 2.09}, "bader_charge_e": -0.02, "bader_charges_e": {"Cl1": -0.67, "Si2": 2.62, "H3": -0.62, "Cl4": -0.68, "Cl5": -0.68}, "work_function_eV": {"clean": 5.43, "with_it": 4.58}, "d_band_centre_of_the_bonded_atoms_when_clean_eV": -1.77, "largest_move_of_a_slab_atom_Å": 0.17, "wavenumbers_cm-1": "139i 44 48 54 88 89 121 125 154 363 497 508 771 814 2186", "structure_Å": "Cl1 0.00 0.00 2.55; Si2 -1.73 -1.12 2.95; H3 -1.72 -1.12 4.43; Cl4 -1.75 -3.18 2.59; Cl5 -3.45 0.00 2.56; Rh(s) -0.33 0.10 0.05; Rh(s) -1.70 -2.24 0.17; Rh(s) -3.09 0.10 0.06"}}, "notes": ["SiHCl3* is taken as it lands from the gas, with no full bond from its Si to the slab. A form with one may be much lower, and may be the one in which it lands on another face.", "In RPBE the reactant lies above the free molecule at this structure, so that method's rates here mean little."], "doubts": ["Some of these results are doubtful; see the notes after them."], "notes_on_the_results": {"doubts": ["On PET-MAD the molecule broke as it landed in 55 of 112 tries, so it probably also has a faster way to split than this one."]}, "run_times": ["a search for a fragment's poses with the learned potential PET-MAD (69 atoms): 496 s on 16 vCPUs (AMD EPYC).", "a search for a step's saddles with the learned potential PET-MAD (69 atoms): 1,115 s on 16 vCPUs (Intel Xeon).", "rev-vdW-DF2 search for a saddle and its ends in our DFT code, with the learned potential PET-MAD choosing the steps, 2 runs (69 atoms): 656 to 869 s each on 16 vCPUs (AMD EPYC, Intel Xeon).", "rev-vdW-DF2 relaxation of a slab in our DFT code (64 atoms): 27 s on 16 vCPUs (AMD EPYC).", "rev-vdW-DF2 single point on a slab in our DFT code, with a search for lower electronic states, 3 runs (64 to 69 atoms): 18 to 438 s each on 16 vCPUs (AMD EPYC, Intel Xeon).", "r²SCAN+rVV10 single point on a slab in our DFT code, with a search for lower electronic states, 2 runs (64 to 69 atoms): 101 to 182 s each on 16 vCPUs (AMD EPYC).", "optB88-vdW single point on a slab in our DFT code, with a search for lower electronic states, 2 runs (64 to 69 atoms): 40 to 61 s each on 16 vCPUs (AMD EPYC).", "RPBE single point on a slab in our DFT code, with a search for lower electronic states, 2 runs (64 to 69 atoms): 29 to 126 s each on 16 vCPUs (AMD EPYC, Intel Xeon).", "searches for saddles and their ends with a learned potential, and not DFT (69 atoms): 20 s on one shared H100.", "rev-vdW-DF2 force constants of an adsorbate by finite differences in our DFT code (69 atoms): 427 s on 16 vCPUs (AMD EPYC)."]}